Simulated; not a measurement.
{"formula": "ThSiO4", "space_group": "I4_1/amd", "property": "spin–orbit splittings at the band edges", "method": {"name": "r²SCAN with spin–orbit coupling", "program": "dft", "known_error": "In our tests on 11 semiconductors with no atom heavier than tellurium, r²SCAN's split-off energies were typically 5% under the measured ones (in Carrier and Wei, arXiv:cond-mat/0403409), while its gaps are usually too narrow, and its spin splittings have had only one test against measurement (Sakano et al., arXiv:1205.3005)."}, "notes": ["The bands, and so the gap, were made self-consistent with spin–orbit coupling, with no atom moved.", "The crystal has an inversion, which with time reversal keeps every level twofold, so no band's spins are split.", "The ground state's gap with the coupling is from another run, whose band edges were sought in another way.", "Coordinates of k are in the reciprocal axes of the conventional cell.", "The remaining notes are on the crystal's structure and ground state.", "The gap in r²SCAN is typically 20 to 30% too narrow, by our tests."], "structure": {"origin_choice": 2, "cell": {"a": 7.151, "c": 6.328}, "sites": [["Th", "4a", 0, 0.75, 0.125], ["Si", "4b", 0, 0.25, 0.375], ["O", "16h", 0, 0.0738, 0.2098]], "relaxed_in": "r²SCAN", "starting_structure": "a measured one from the Crystallography Open Database"}, "values": {"r²SCAN_gap_without_the_coupling_eV": 5.62, "r²SCAN_gap_with_the_coupling_eV": 5.62, "valence_top_at": "near k = (0, 0, 0.37)", "conduction_bottom_at": "Γ", "valence_spin_splitting_meV": 0, "valence_spin_splitting_coefficient_α_eV_Å": 0, "conduction_spin_splitting_meV": 0, "conduction_spin_splitting_coefficient_α_eV_Å": 0}, "ground_state": {"method": "r²SCAN", "program": "dft", "energy_above_hull_meV_per_atom": 0, "magnetic_order": "none"}, "notes_on_the_results": {"notes": ["Without the coupling, neither edge is a threefold level that lies clear of the other bands, so no split-off energy is given."]}, "run_times": {"this_property": ["r²SCAN+SOC single point with band energies (12 atoms, 4×4×4 k-mesh, with a search for the band edges over many further k-points): 8 s on 16 vCPUs (AMD EPYC)."]}}